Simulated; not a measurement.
{"formula": "MgPd6Sb2", "space_group": "P-62m", "property": "optical response and colour of a metal", "method": {"name": "r²SCAN", "program": "dft", "known_error": "In our tests on 21 metals, its reflectance near 633 nm missed the measured one by 4 percentage points in the median, but by 19 to 28 in copper, TiN and AuAl₂, and in an earlier test by 38 in VN."}, "notes": ["The spectrum is that of independent particles, without local fields or spin–orbit coupling. The free electrons' damping isn't calculated, but taken as 0.1 eV. The transitions between bands are smeared by 0.1 eV, and their lifetimes, which would smooth peaks and dips, are left out.", "A reflectance is a flat surface's at normal incidence, and the colour is that of its mirror reflection in daylight. They and ε are means over polarisations. The film is free-standing and has that mean ε, and the sunlight is AM1.5G. The sphere is far smaller than the wavelength, and a value for a range is a mean over photon energy.", "The lowest plasmon is taken as the first energy at which ε₁ rises through zero with an ε₂ under 2, or under 5 if that zero is sharp. The strongest peak of energy loss can lie far higher. Over 8 eV ε₁ often grazes zero, so the plasmon can be many eV wide, and another zero could have counted. Its energy hasn't been tested against measurement."], "structure": {"cell": {"a": 7.349, "c": 3.196}, "sites": [["Mg", "1a", 0, 0, 0], ["Pd", "3f", 0.3712, 0, 0], ["Pd", "3g", 0.7122, 0, 0.5], ["Sb", "2d", "1/3", "2/3", 0.5]], "relaxed_in": "r²SCAN", "starting_structure": "a calculated one from the Alexandria database"}, "values": {"unscreened_plasma_energy_of_free_electrons_eV": 4.23, "least_unscreened_plasma_energy_over_polarisations_eV": 3.94, "polarisation_of_plasmon_and_onset": "along c", "lowest_plasmon_eV": 17.5, "interband_onset_eV": null, "reflectance_percent": {"450 nm": 49, "550 nm": 56, "633 nm": 64, "650 nm": 65}, "permittivity_at_633_nm": {"ε1": -9.7, "ε2": 18}, "interband_ε2": {"0.5 eV": 45, "0.75 eV": 49, "1 eV": 31, "1.25 eV": 33, "1.5 eV": 34, "2 eV": 17, "3 eV": 8.9, "5 eV": 7.2}, "plasmonic_quality_−ε1/ε2_at_633_nm": 0.53, "colour_CIELAB": {"L*": 80, "a*": 2, "b*": 9, "C*": 9}, "sunlight_absorbed_by_an_opaque_piece_percent": 39, "daylight_through_a_10_nm_film_percent": 29, "width_of_hyperbolic_range_eV": 0.0, "absorption_of_a_small_sphere_in_water_um2_per_um3": {"400 to 700 nm": 21, "700 to 1350 nm": 4.5}, "mean_interband_ε2_from_800_to_2500_nm": 39}, "ground_state": {"method": "r²SCAN", "program": "dft", "energy_above_hull_meV_per_atom": 62, "magnetic_order": "none"}, "notes_on_the_results": {"notes": ["The free electrons' plasma energy is 4.23 eV (3.9 across c and 4.8 along c). The plasmon is given for light polarised along c, where the crystal conducts best. That polarisation's ε₁ first rises through zero at 3.10 eV, but with an ε₂ of 8.4 that is too damped to count as a plasmon. The lowest zero that is sharp, or has little loss, is the plasmon at 17.50 eV.", "Up to 8 eV, the mean ε₂ of the transitions between bands has a local peak of 52 at 0.6 eV. For light polarised along c, the ε₂ of the transitions between bands is already over 1 at 0.3 eV, the lowest energy that is looked at, so no onset is given. A clear window, in which it stays under 1 just above the plasmon, is looked for only where the plasmon lies under 5 eV.", "At 633 nm, depending on the polarisation, it reflects 66% across c and 61% along c, a contrast of 5 points.", "The absorption of a small sphere of it in water has no strong, clear peak between 0.5 and 5 eV, but rises to 62 μm² per μm³ by 5 eV. The sphere's plasmon needs ε₁ near −3.5 and a small ε₂.", "From 4.14 eV to 5.63 eV, ε₁ is negative for one polarisation and positive for another, and that is the widest of several such stretches. But to count as hyperbolic it has to be larger in size than ε₂ in both, and no such range is 0.05 eV wide. Within that stretch it comes nearest at 4.66 eV, where ε is −1.4 + 7.2i across c and 1.2 + 6.2i along c."]}, "run_times": {"this_property": ["r²SCAN single point with independent-particle optics (9 atoms, 504 k-points, 150 bands, k·p interpolation between the k-points): 2.5 min on 4 vCPUs (Intel Xeon)."]}}